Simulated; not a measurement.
{"formula": "Y5Rh2Ir", "space_group": "Pbam", "property": "Mössbauer parameters", "of": {"nucleus": "193Ir"}, "method": {"name": "r²SCAN", "program": "dft", "known_error": "These runs use's own PAW data, which differ from the ground state's."}, "notes": ["Spin–orbit coupling is left out, which can move the gradients at and beside Ir. In our tests it moved some heavy elements' by next to nothing, and Bi's in Bi₂Se₃ by over half.", "Where the asymmetry is near 1, the signs and Vzz's axis say little."], "structure": {"cell": {"a": 7.561, "b": 12.198, "c": 4.199}, "sites": [["Y", "2a", 0, 0, 0], ["Y", "4g", 0.1679, 0.2971, 0], ["Y", "4h", 0.1712, 0.596, 0.5], ["Rh", "4h", 0.0258, 0.8277, 0.5], ["Ir", "2c", 0, 0.5, 0]], "relaxed_in": "r²SCAN", "starting_structure": "a calculated one from the Alexandria database"}, "values": {"sites": {"Ir": {"isomer_shift_mm_per_s": 3.38, "quadrupole_splitting_mm_per_s": 4.57, "Vzz_1e21_V_per_m2": 25.8, "asymmetry": 0.98}}}, "ground_state": {"method": "r²SCAN", "program": "dft", "energy_above_hull_meV_per_atom": 51, "magnetic_order": "none"}, "notes_on_the_results": {"notes": ["The parameters are for atoms at rest. Velocities are for the γ ray of 73 keV. The splitting has the sign of eQVzz, for the ground level's tabulated quadrupole moment Q of +751 mb (Stone, IAEA, INDC(NDS)-0833, 2021).", "At Ir the asymmetry is so near 1 that the quadrupole splitting and Vzz have no sign.", "By Löwdin's projections in the DFT code, Ir's d orbitals hold 8.19 electrons, and dxy + dx²−y² − (dxz + dyz)/2 − dz² is +0.01, with z along the axis of Vzz. These counts move charge from anions to cations, so they compare only between sites with like neighbours, and to about 0.03 electron. A positive imbalance makes Vzz more positive, but uneven p orbitals, which aren't counted, often outweigh it.", "The isomer shift is against Ir metal, from the density at the nucleus by a straight line that is fitted to the measured shifts of 7 sites. So few sites make the known error itself unsure, and five of them are complex ions, which we calculated in salts of our own choice."]}, "run_times": {"this_property": ["r²SCAN single point with electric field gradients (16 atoms, 504 k-points): 3.2 min on 4 vCPUs (Intel Xeon).", "r²SCAN single point with electric field gradients on a coarser k-mesh as a check (16 atoms, 240 k-points): 2.1 min on 4 vCPUs (Intel Xeon).", "r²SCAN single point (16 atoms, 240 k-points): 18 s on 16 vCPUs (AMD EPYC).", "Together these used 26 vCPU-minutes."]}}